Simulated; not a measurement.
{"fragment": "SiBr4", "formula": "SiBr4", "face": "Mo₃Si(110)", "about": "Part of a network of reactions for the thermal atomic layer deposition of Mo3Si on itself. The slab was cut from the crystal at rev-vdW-DF2's lattice (a = 4.891 Å), and is 6.7 Å thick, with its lowest 44% of atoms held and Si outermost. In rev-vdW-DF2 it had the lowest surface energy of 15 endings of 5 low-index faces that aren't polar, each in its smallest cell, at chemical potentials midway between those of the film's equilibria with its two neighbouring solids. In rev-vdW-DF2's tests of this slab with Cl, CO and an adatom, a finer k-mesh than the energies' moved an energy of adsorption by up to 0.008 eV (0.5%), a wider cell (where the site was the same) by 0.005 eV (0.3%), and more held layers by 0.05 eV (3.1%), where the percentages are of those energies' mean size.", "method": "Plane-wave PAW DFT. rev-vdW-DF2 made the structures and vibrations, from starts that learned potentials proposed, and r²SCAN+rVV10, optB88-vdW and RPBE are single points on those structures. optB88-vdW is close kin to rev-vdW-DF2, so their agreement shows little, and RPBE has no dispersion, so it binds large fragments too weakly. A star marks what is adsorbed. Each fragment is alone in its cell on a clean face, where a film that grows is crowded and rough. Energies are electronic, with no zero-point energy unless they say so. The slab is Mo48Si24, with its lowest 32 atoms held, in a cell of 1.35 nm² by 25 Å, with a dipole correction. Its k-mesh is 2×2 shifted for structures and 3×3 shifted for energies, which are extrapolated from a Gaussian smearing of 0.2 eV. Each energy had a search for lower electronic states. rev-vdW-DF2's also tested for a magnet, and the other methods have spin only where it found one. Free molecules and solids were relaxed in rev-vdW-DF2 too, in cells and meshes of their own, and each method has one cutoff for them and the slab. Atoms count as bonded within 1.22 times the sum of their covalent radii plus 0.1 Å, and hollows of different stacking aren't told apart. Wavenumbers are with the slab held still, so by the reduced mass the stretch of a bond to one of its atoms is too low, by up to about half where that atom is much the lighter.", "search": "The learned potential PET-MAD relaxed 112 starts, which were made by bringing the free molecule down onto the face, so a form that lies behind a barrier isn't among them. It then tried 96 changes to the lowest. Another learned potential relaxed 144 more starts. DFT relaxed 4 of the proposed structures.", "known_errors": ["Against 9 binding energies of H, O and small molecules on Ru, Rh and Ir, derived from measurements, the mean absolute error was 0.33 eV (29% of the mean size) in rev-vdW-DF2, 0.49 (43%) in r²SCAN+rVV10, 0.33 (29%) in optB88-vdW and 0.29 (25%) in RPBE. In rev-vdW-DF2, all of them were too strong. RPBE's error is mostly that of NH₃ and two alkanes, which it binds too weakly or not at all. In rev-vdW-DF2, 7 differences between them of over 0.2 eV (0.61 on average) were 25% off, and 100% had the right sign. So rev-vdW-DF2 missed our pass mark (0.2 eV and 25%, with differences under 50% off and 85% right in sign). Trends between faces are barely tested. No measured case had a halogen, a precursor or a large ligand, or was on Mo or a compound.", "A random 75 early fragments were searched again, about three times as hard and from another seed. In rev-vdW-DF2 that found a state over 0.1 eV lower (3% of a mean formation energy) in 6 of them, by at most 0.8 eV. The larger ones among them had had about 50 to 65 starts on PET-MAD, where later ones have 112."], "adsorption_energy_eV": {"reaction": "SiBr4(g) → SiBr4*", "rev-vdW-DF2": -0.65, "r²SCAN+rVV10": -0.67, "optB88-vdW": -0.73, "RPBE": 0.42, "range": "1.15 eV, 186% of their mean size (0.08 eV without RPBE)", "signs": "differ, but only by RPBE's"}, "formation_energy_eV": {"reaction": "4 HBr(g) + SiH4(g) → SiBr4* + 4 H2(g)", "rev-vdW-DF2": -3.65, "r²SCAN+rVV10": -3.8, "optB88-vdW": -3.81, "RPBE": -2.22, "range": "1.59 eV, 47% of their mean size (0.16 eV without RPBE)", "signs": "agree"}, "desorption": {"about": "Whole, by detailed balance with an ideal gas, assuming that every collision sticks with no barrier, on 15 sites a nm². It may react sooner. The adsorbate's atoms vibrate harmonically on a rigid slab, with imaginary modes and those under 50 cm⁻¹ raised to that, which understates the entropy of what is loosely bound.", "°C": [200, 300, 400], "rev-vdW-DF2_zero_point_change_on_adsorbing_eV": 0.01, "free_energy_of_adsorption_at_10_Pa_eV": {"rev-vdW-DF2": [0.61, 0.86, 1.11], "r²SCAN+rVV10": [0.6, 0.85, 1.09], "optB88-vdW": [0.54, 0.79, 1.03]}, "log10_rate_constant_per_s": {"rev-vdW-DF2": [10.2, 11.2, 11.9], "r²SCAN+rVV10": [10.0, 11.0, 11.7], "optB88-vdW": [9.4, 10.5, 11.3], "range": [0.8, 0.7, 0.6]}, "unbound_at_this_structure_or_too_weakly_bound_for_a_rate_in": ["RPBE"]}, "in_rev-vdW-DF2": {"bonded": "Br to 1 Mo (×2)", "bonds_to_the_slab_Å": {"Br1–Mo(s)": [2.9], "Br5–Mo(s)": [3.07]}, "own_bonds_Å": {"Br1–Si2": 2.27, "Si2–Br3": 2.21, "Si2–Br4": 2.21, "Si2–Br5": 2.25}, "bader_charge_e": -0.05, "bader_charges_e": {"Br1": -0.59, "Si2": 2.37, "Br3": -0.61, "Br4": -0.61, "Br5": -0.6}, "work_function_eV": {"clean": 4.7, "with_it": 4.23}, "d_band_centre_of_the_bonded_atoms_when_clean_eV": -0.28, "largest_move_of_a_slab_atom_Å": 0.09, "wavenumbers_cm-1": "16 21 28 39 40 55 85 91 115 117 125 196 410 440 464", "poses_and_their_eV_above_it_on_the_structures_mesh": [["Br to 1 Mo (×2)", 0.0], ["Br to 1 Mo", 0.04]], "structure_Å": "Br1 0.00 0.00 2.38; Si2 1.09 -1.67 3.46; Br3 0.38 -1.70 5.55; Br4 3.27 -1.34 3.40; Br5 0.59 -3.65 2.52; Mo(s) -0.03 -0.36 -0.50; Mo(s) 0.85 -3.34 -0.52"}, "run_times": ["a search for a fragment's poses with the learned potential PET-MAD (77 atoms): 444 s on 16 vCPUs (AMD EPYC).", "relaxations with a learned potential, and not DFT (77 atoms): 18 s on one shared H100.", "rev-vdW-DF2 relaxation of a slab, 5 runs (72 to 77 atoms): 31 to 180 s each on 16 vCPUs (AMD EPYC).", "rev-vdW-DF2 single point on a slab, with a search for lower electronic states, 4 runs (72 to 77 atoms): 15 to 356 s each on 16 vCPUs (AMD EPYC).", "r²SCAN+rVV10 single point on a slab, with a search for lower electronic states, 2 runs (72 to 77 atoms): 108 to 174 s each on 16 vCPUs (AMD EPYC).", "optB88-vdW single point on a slab, with a search for lower electronic states, 2 runs (72 to 77 atoms): 43 to 56 s each on 16 vCPUs (AMD EPYC).", "RPBE single point on a slab, with a search for lower electronic states, 2 runs (72 to 77 atoms): 35 to 57 s each on 16 vCPUs (AMD EPYC).", "rev-vdW-DF2 force constants of an adsorbate by finite differences in the DFT code (77 atoms): 503 s on 16 vCPUs (AMD EPYC)."]}